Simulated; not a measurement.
{"series": "Ions by the loss of H from WH₄₋ₙClₙ, in the gas", "what_changes": "the number of H ligands that Cl replaces, n", "about": "These values are gathered from the members' own records, and the series may have further members that aren't given here. A pair of members is compared in the methods that have both. The methods disagree on it if two put it in opposite orders, each by more than any stated margin, and it's otherwise too close to tell if one is within that margin. Signs are counted likewise. A percentage is null where the mean size is within the margin. Agreement between methods doesn't show that they're right.", "quantities": [{"quantity": "the threshold at 0 K of dissociative attachment, with the electron on what is lost, in eV", "methods_and_checks": ["A threshold is the least energy that an electron has to bring for the parts at rest, with no barrier or resonance calculated, and a negative one means that the step gives out energy. Single points in PySCF, in a triple-zeta basis with diffuse functions (quadruple zeta for CCSD(T)), on ωB97X-D3(BJ) structures, with a shared spin–orbit shift and, unless the value is vertical, zero-point energy. A member may never have been made. Each ion has the lowest form that any start reached. Other isomers weren't searched for, and may lie lower. Thresholds of attachment aren't checked against measurements."], "members": [{"member": "e⁻ + WH4 → WH3 + H⁻", "ωB97M-V": 2.19, "PBE0-D3(BJ)": 2.24, "r²SCAN-D4": 2.27, "B2GP-PLYP-D3(BJ)": 2.38, "CCSD(T)": 2.18}, {"member": "e⁻ + WH2Cl2 → WHCl2 + H⁻", "ωB97M-V": 2.16, "PBE0-D3(BJ)": 2.23, "r²SCAN-D4": 2.29, "B2GP-PLYP-D3(BJ)": 2.37, "CCSD(T)": 2.14}, {"member": "e⁻ + WHCl3 → WCl3 + H⁻", "ωB97M-V": 2.06, "PBE0-D3(BJ)": 2.14, "r²SCAN-D4": 2.19, "B2GP-PLYP-D3(BJ)": 2.29, "CCSD(T)": 2.08}], "agreement": {"margin": 0.05, "all methods": {"on_each_member's_sign": {"agree": 3, "disagree": 0}, "on_each_pair's_order": {"agree": 2, "disagree": 0, "too_close_to_tell": 1}}, "PBE0-D3(BJ) against ωB97M-V": {"on_each_member's_sign": {"agree": 3, "disagree": 0}, "on_each_pair's_order": {"agree": 2, "disagree": 0, "too_close_to_tell": 1}, "mean_difference": 0.0667, "mean_absolute_difference_as_percent_of_the_mean_size": 3.1, "mean_absolute_difference_in_changes_between_members_as_percent_of_their_mean_size": 23.1}, "r²SCAN-D4 against ωB97M-V": {"on_each_member's_sign": {"agree": 3, "disagree": 0}, "on_each_pair's_order": {"agree": 2, "disagree": 0, "too_close_to_tell": 1}, "mean_difference": 0.113, "mean_absolute_difference_as_percent_of_the_mean_size": 5.3, "mean_absolute_difference_in_changes_between_members_as_percent_of_their_mean_size": 38.5}, "B2GP-PLYP-D3(BJ) against ωB97M-V": {"on_each_member's_sign": {"agree": 3, "disagree": 0}, "on_each_pair's_order": {"agree": 2, "disagree": 0, "too_close_to_tell": 1}, "mean_difference": 0.21, "mean_absolute_difference_as_percent_of_the_mean_size": 9.8, "mean_absolute_difference_in_changes_between_members_as_percent_of_their_mean_size": 30.8}, "CCSD(T) against ωB97M-V": {"on_each_member's_sign": {"agree": 3, "disagree": 0}, "on_each_pair's_order": {"agree": 2, "disagree": 0, "too_close_to_tell": 1}, "mean_difference": -0.00333, "mean_absolute_difference_as_percent_of_the_mean_size": 0.8, "mean_absolute_difference_in_changes_between_members_as_percent_of_their_mean_size": 30.8}}}, {"quantity": "the threshold at 0 K of dissociative ionisation, in eV", "methods_and_checks": ["A threshold is the least energy that an electron has to bring for the parts at rest, with no barrier or resonance calculated, and a negative one means that the step gives out energy. Single points in PySCF, in a triple-zeta basis with diffuse functions (quadruple zeta for CCSD(T)), on ωB97X-D3(BJ) structures, with a shared spin–orbit shift and, unless the value is vertical, zero-point energy. A member may never have been made. Each ion has the lowest form that any start reached. Other isomers weren't searched for, and may lie lower. The check that follows covers only the members that are marked as within it. On 16 measured thresholds of dissociative ionisation (of halomethanes, three hydrides and three carbonyls), ωB97M-V is off by a mean of 0.25 eV (2.1%), which passes the limit of 3% that was set beforehand, as do its trends."], "members": [{"member": "e⁻ + WH4 → WH3⁺ (rearranged) + H + 2 e⁻", "note": "WH3⁺ has 1 new H–H contact at a bonding distance (0.81 Å). So this value isn't comparable with an intact ion's. The triplet of WH3⁺ lies too close to its quintet to be sure of its spin.", "ωB97M-V": 11.57, "PBE0-D3(BJ)": 11.4, "r²SCAN-D4": 11.63, "B2GP-PLYP-D3(BJ)": 11.44, "CCSD(T)": 11.4}, {"member": "e⁻ + WH2Cl2 → WHCl2⁺ + H + 2 e⁻", "ωB97M-V": 11.09, "PBE0-D3(BJ)": 10.94, "r²SCAN-D4": 10.97, "B2GP-PLYP-D3(BJ)": 10.91, "CCSD(T)": 10.97}, {"member": "e⁻ + WHCl3 → WCl3⁺ + H + 2 e⁻", "note": "The singlet of WCl3⁺ lies too close to its triplet to be sure of its spin.", "ωB97M-V": 11.13, "PBE0-D3(BJ)": 10.95, "r²SCAN-D4": 10.94, "B2GP-PLYP-D3(BJ)": 10.93, "CCSD(T)": 11.05}], "agreement": {"margin": 0.05, "all methods": {"on_each_member's_sign": {"agree": 3, "disagree": 0}, "on_each_pair's_order": {"agree": 2, "disagree": 0, "too_close_to_tell": 1}}, "PBE0-D3(BJ) against ωB97M-V": {"on_each_member's_sign": {"agree": 3, "disagree": 0}, "on_each_pair's_order": {"agree": 2, "disagree": 0, "too_close_to_tell": 1}, "mean_difference": -0.167, "mean_absolute_difference_as_percent_of_the_mean_size": 1.5, "mean_absolute_difference_in_changes_between_members_as_percent_of_their_mean_size": 6.3}, "r²SCAN-D4 against ωB97M-V": {"on_each_member's_sign": {"agree": 3, "disagree": 0}, "on_each_pair's_order": {"agree": 2, "disagree": 0, "too_close_to_tell": 1}, "mean_difference": -0.0833, "mean_absolute_difference_as_percent_of_the_mean_size": 1.1, "mean_absolute_difference_in_changes_between_members_as_percent_of_their_mean_size": 52.1}, "B2GP-PLYP-D3(BJ) against ωB97M-V": {"on_each_member's_sign": {"agree": 3, "disagree": 0}, "on_each_pair's_order": {"agree": 2, "disagree": 0, "too_close_to_tell": 1}, "mean_difference": -0.17, "mean_absolute_difference_as_percent_of_the_mean_size": 1.5, "mean_absolute_difference_in_changes_between_members_as_percent_of_their_mean_size": 14.6}, "CCSD(T) against ωB97M-V": {"on_each_member's_sign": {"agree": 3, "disagree": 0}, "on_each_pair's_order": {"agree": 2, "disagree": 0, "too_close_to_tell": 1}, "mean_difference": -0.123, "mean_absolute_difference_as_percent_of_the_mean_size": 1.1, "mean_absolute_difference_in_changes_between_members_as_percent_of_their_mean_size": 18.7}}}, {"quantity": "the threshold at 0 K of dissociative attachment, with the electron on what remains, in eV", "methods_and_checks": ["A threshold is the least energy that an electron has to bring for the parts at rest, with no barrier or resonance calculated, and a negative one means that the step gives out energy. Single points in PySCF, in a triple-zeta basis with diffuse functions (quadruple zeta for CCSD(T)), on ωB97X-D3(BJ) structures, with a shared spin–orbit shift and, unless the value is vertical, zero-point energy. A member may never have been made. Each ion has the lowest form that any start reached. Other isomers weren't searched for, and may lie lower. Thresholds of attachment aren't checked against measurements."], "members": [{"member": "e⁻ + WH4 → WH3⁻ + H", "ωB97M-V": 2.08, "PBE0-D3(BJ)": 1.93, "r²SCAN-D4": 2.1, "B2GP-PLYP-D3(BJ)": 2.1, "CCSD(T)": 1.96}, {"member": "e⁻ + WH2Cl2 → WHCl2⁻ + H", "ωB97M-V": 1.13, "PBE0-D3(BJ)": 1.04, "r²SCAN-D4": 1.22, "B2GP-PLYP-D3(BJ)": 1.17, "CCSD(T)": 1.05}, {"member": "e⁻ + WHCl3 → WCl3⁻ + H", "ωB97M-V": 0.98, "PBE0-D3(BJ)": 0.94, "r²SCAN-D4": 1.14, "B2GP-PLYP-D3(BJ)": 1.06, "CCSD(T)": 0.94}], "agreement": {"margin": 0.05, "all methods": {"on_each_member's_sign": {"agree": 3, "disagree": 0}, "on_each_pair's_order": {"agree": 3, "disagree": 0}}, "PBE0-D3(BJ) against ωB97M-V": {"on_each_member's_sign": {"agree": 3, "disagree": 0}, "on_each_pair's_order": {"agree": 3, "disagree": 0}, "mean_difference": -0.0933, "mean_absolute_difference_as_percent_of_the_mean_size": 6.7, "mean_absolute_difference_in_changes_between_members_as_percent_of_their_mean_size": 10.0}, "r²SCAN-D4 against ωB97M-V": {"on_each_member's_sign": {"agree": 3, "disagree": 0}, "on_each_pair's_order": {"agree": 3, "disagree": 0}, "mean_difference": 0.09, "mean_absolute_difference_as_percent_of_the_mean_size": 6.4, "mean_absolute_difference_in_changes_between_members_as_percent_of_their_mean_size": 12.7}, "B2GP-PLYP-D3(BJ) against ωB97M-V": {"on_each_member's_sign": {"agree": 3, "disagree": 0}, "on_each_pair's_order": {"agree": 3, "disagree": 0}, "mean_difference": 0.0467, "mean_absolute_difference_as_percent_of_the_mean_size": 3.3, "mean_absolute_difference_in_changes_between_members_as_percent_of_their_mean_size": 5.5}, "CCSD(T) against ωB97M-V": {"on_each_member's_sign": {"agree": 3, "disagree": 0}, "on_each_pair's_order": {"agree": 3, "disagree": 0}, "mean_difference": -0.08, "mean_absolute_difference_as_percent_of_the_mean_size": 5.7, "mean_absolute_difference_in_changes_between_members_as_percent_of_their_mean_size": 7.3}}}]}